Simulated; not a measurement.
{"formula": "La2Pd2AsP", "space_group": "P-6m2", "property": "plasma frequency and Fermi velocity", "method": {"name": "r²SCAN", "program": "The DFT code and BoltzTraP2 26.3.1", "known_error": "In our tests on 28 metals, its plasma frequencies missed the measured ones by 13% in the median and were mostly too high, most of all in the magnets Fe and FeSn, at 1.7 and 2.6 times the measured."}, "notes": ["BoltzTraP2 interpolated the bands from 336 irreducible k-points. The sums over the Fermi surface are at 300 K, without spin–orbit coupling. The plasma frequency is Drude's, unscreened. All electrons are taken to have one mean free path λ, which isn't calculated. Correlations that make electrons heavier are left out."], "caution": "Some of these results are doubtful; see the notes after them.", "structure": {"cell": {"a": 4.346, "c": 7.994}, "sites": [["La", "2g", 0, 0, 0.2465], ["Pd", "1c", "1/3", "2/3", 0], ["Pd", "1f", "2/3", "1/3", 0.5], ["As", "1d", "1/3", "2/3", 0.5], ["P", "1e", "2/3", "1/3", 0]], "relaxed_in": "r²SCAN", "starting_structure": "a calculated one from the Open Quantum Materials Database"}, "values": {"plasma_frequency_eV": 1.4, "rms_fermi_velocity_1e5_m_per_s": 3.44, "resistivity_times_mean_free_path_1e-16_ohm_m2": 98.3, "lowest_plasma_frequency_eV": 0.7, "highest_plasma_frequency_eV": 1.65, "resistivity_times_mean_free_path_along_best_axis_1e-16_ohm_m2": 74.8, "resistivity_times_mean_free_path_along_worst_axis_1e-16_ohm_m2": 264}, "ground_state": {"method": "r²SCAN", "program": "dft", "energy_above_hull_meV_per_atom": 7, "magnetic_order": "none"}, "notes_on_the_results": {"notes": ["The plasma frequency is 1.65 eV in the ab plane and 0.70 along c, with a root mean square of 1.40. On their own k-mesh, these sums have 0.14 states per eV and atom at the Fermi level.", "The resistivity times λ is 74.8 × 10⁻¹⁶ Ω m² in the ab plane and 264 along c, with a harmonic mean of 98.3.", "In this method it has few carriers, whose number rests on a slight overlap of the bands, so these figures are only rough."]}, "run_times": {"this_property": ["r²SCAN single point with band energies, 2 runs (6 atoms, 405 k-points): 21 s (bands at 64 k-points) and 23 s (bands at 135 k-points) on 4 vCPUs (AMD EPYC).", "r²SCAN single point with band energies, 3 runs (6 atoms, 405 k-points): from 11 s (bands at 336 k-points) to 15 s (bands at 320 k-points) on 16 vCPUs (AMD EPYC), summing to 38 s.", "BoltzTraP2, band interpolation and Boltzmann transport, 3 runs (6 atoms, 6 bands): from 3 s (135 irreducible k-points) to 6 s (336 irreducible k-points) on 4 vCPUs (Intel Xeon), summing to 13 s.", "Together these used 14 vCPU-minutes."]}}